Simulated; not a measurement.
{"formula": "CaPdP2O7", "space_group": "Imma", "property": "point defect", "of": {"defect": "Ca on Pd's site"}, "method": {"name": "r²SCAN supercell at one k-point, searched from several starting structures in PBEsol, corrected for its size, and set against HSE06's band edges", "program": "VASP 6.6.1, with our DFT code for the band edges and the permittivity, and pydefect 0.10.1 for the correction"}, "notes": ["Charges from +2 to −2 were calculated, in a supercell of 110 atoms whose images lie 11.5 Å apart. There, at one mean-value k-point, away from Γ, VASP relaxed twelve defect structures with PBEsol, and then, with r²SCAN, the best at each charge that the defect held. A relaxation stops, often at its first step in the second functional, once it is predicted to gain under 4 meV more in the first or 8 meV in the second, and that gain is counted. One that runs out of steps may have up to 50 meV left. The size correction (after Kumagai and Oba) uses a static permittivity of 6.6 to 15.7 by axis.", "An electron that might trap itself beside it wasn't sought. Only the nearest neighbours are listed, so longer bonds may be left out."], "caution": "Some of these results are doubtful; see the notes after them.", "values": {"stable_charges": null, "transition_levels": null, "formation_energy_with_fermi_level_at_valence_band_top_eV": null, "formation_energy_with_fermi_level_in_mid_gap_eV": null}, "structure": {"cell": {"a": 5.873, "b": 12.963, "c": 7.26}, "sites": [["Ca", "4a", 0, 0, 0], ["Pd", "4c", 0.25, 0.25, 0.25], ["P", "8h", 0, 0.1398, 0.5616], ["O", "4e", 0, 0.25, 0.6632], ["O", "8h", 0, 0.0574, 0.7031], ["O", "16j", 0.2192, 0.1374, 0.4434]], "relaxed_in": "r²SCAN", "starting_structure": "a calculated one from the Materials Cloud three-dimensional crystals database, as copied in the data set Massive Atomic Diversity"}, "ground_state": {"method": "r²SCAN", "program": "our DFT code", "energy_above_hull_meV_per_atom": 0, "magnetic_order": "none"}, "notes_on_the_results": {"notes": ["The band edges are HSE06's, by our DFT code, 2.4 eV apart. Aligned by the mean electrostatic potential, HSE06's valence-band top lies 0.99 eV below r²SCAN's, and its conduction-band bottom 0.66 eV above r²SCAN's, whose gap is 0.72 eV with the supercell's settings. Unless it is said below, a deep level stays put while those edges move, so its depth changes by that edge's shift.", "The defect's levels aren't settled, since the search for a trapped hole found only one that has at most a quarter of its orbital on any one atom, and whose depth this method can't give.", "What follows is what came out all the same, and none of it is settled. The states that are counted give no level in the gap.", "At a charge of 0, it has 4 O at 2.23 Å, where Pd had 4 O at 2.03 Å.", "Formation energy, not settled: 1.80 eV with the Fermi level in mid-gap (1.80 eV at the valence-band top and 1.80 eV at the conduction-band bottom), under the conditions of growth that favour the defect most, with chemical potentials, counted from the elements at 0 K, of −7.30 eV for Ca and −0.07 eV for Pd, in equilibrium with solid Ca₂P₂O₇. Under the conditions that favour it least, it costs 0.57 eV more.", "These further numbers aren't settled. At a charge of +1 the search for a trapped hole found one that is bound by 0.15 eV, but only 24% of it lies on its leading atom. The distortion that traps the hole costs 0.32 eV, so that its light would peak at 1.90 eV.", "The remaining notes are on the crystal's structure and ground state.", "In our tests on compounds of Rh, Ir, Pd, Pt or Au with oxygen or a halogen, so narrow a gap in r²SCAN was typically 45 to 65% narrower than HSE06's, which may itself be too wide."], "on_the_method": {"known_error": "This sort of defect wasn't checked systematically, but donors' levels deeper than 0.1 eV were 0.4 eV from measured ones on average, and anion vacancies' 0.6 eV; formation energies were 0.5 eV off for Schottky and Frenkel pairs, nearly all in halides, and a like calculation of neutral oxygen vacancies was 0.8 eV off."}}, "run_times": {"this_property": ["Our DFT code, r²SCAN single point (22 atoms, 32 k-points): 9 s on 4 vCPUs (AMD EPYC).", "Our DFT code, HSE06 single point with band energies (22 atoms, 75 k-points, bands at 2 k-points): 2.6 min on 16 vCPUs (AMD EPYC).", "Our DFT code, r²SCAN single point with band energies (22 atoms, 75 k-points, bands at 4 k-points): 14 s on 4 vCPUs (AMD EPYC).", "Our DFT code, r²SCAN DFPT Γ-point phonons, permittivity and Born charges with their ground state (22 atoms, 135 k-points, further k-points of its own for the field's response): 3.1 min on 16 vCPUs (AMD EPYC).", "pydefect, finite-size charge corrections, 13 runs: 2 to 7 s each on 4 vCPUs, summing to 42 s.", "Its runs, timed or not, include those on the perfect crystal, and any on an element, but not those behind its hull of competing phases."]}}